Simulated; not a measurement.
{"formula": "C15H14N2OS", "space_group": "P-1", "property": "orbital make-up of the electronic states", "method": {"name": "r²SCAN+rVV10, with Löwdin's projections of the states", "program": "our DFT code", "known_error": "In our tests on 61 crystals, our DFT code and VASP agreed within 0.05 eV on a centre and 1 point on a share nine times in ten, but another choice of orbitals often changes a share by 10 to 60% of itself, and typically moves a centre by 0.1 eV, or by 0.3 for an early metal's d and 0.7 for a metal's p."}, "notes": ["Our DFT code projects the states on free atoms' orbitals, made orthogonal by Löwdin's method, and our own script averages over energy, so counts and shares are approximate.", "A shell's centre is the mean energy of the middle 80% of its filled states, over all its element's atoms, and its marks are the means around their 10% and 90% points. Its count includes its share of the bonds, so a formally empty shell has one too.", "Energies are from the valence-band top, and states are counted down to −12 eV. A shell may have gaps between its marks, so its centre is a mean and needn't be a level. Weight in a distant band can pull a mark far out, and the centre too.", "The shares of the highest filled and the lowest empty state are means over any states that are degenerate with them. Those within 0.3 eV can differ, since a flatter band nearby can outweigh that state.", "The rest of the states lies in shells that aren't named, such as most elements' outer s, or in no orbital, as between the atoms.", "The remaining notes are on the crystal's structure and ground state.", "In a crystal of molecules, the gap in r²SCAN+rVV10 was typically 35 to 45% narrower than by G₀W₀ in our tests."], "caution": "Some of these results are doubtful; see the notes after them.", "structure": {"cell": {"a": 8.303, "b": 8.613, "c": 10.754, "alpha": 90.95, "beta": 107.68, "gamma": 116.19}, "sites": [["C", "2i", -0.0024, 0.3243, 0.4441], ["C", "2i", 0.0429, 0.1653, 0.6225], ["C", "2i", 0.0696, 0.7756, 0.4651], ["C", "2i", 0.1811, 0.3711, 0.4451], ["C", "2i", 0.206, 0.9734, 0.0556], ["C", "2i", 0.218, 0.4262, 0.0696], ["C", "2i", 0.2251, 0.2076, 0.621], ["C", "2i", 0.233, 0.5793, 0.1276], ["C", "2i", 0.2489, 0.4188, 0.9499], ["C", "2i", 0.2953, 0.3143, 0.5339], ["C", "2i", 0.2859, 0.7275, 0.0683], ["C", "2i", 0.293, 0.5653, 0.8881], ["C", "2i", 0.313, 0.7207, 0.9471], ["C", "2i", 0.3355, 0.1333, 0.7113], ["C", "2i", 0.4158, 0.9568, 0.2604], ["H", "2i", -0.0114, 0.0814, 0.6897], ["H", "2i", 0.0929, 0.6334, 0.6261], ["H", "2i", 0.0954, 0.9622, 0.0952], ["H", "2i", 0.1425, 0.909, 0.9529], ["H", "2i", 0.2121, 0.8097, 0.4654], ["H", "2i", 0.1824, 0.3128, 0.1186], ["H", "2i", 0.2031, 0.5852, 0.2183], ["H", "2i", 0.2355, 0.4511, 0.3763], ["H", "2i", 0.2408, 0.3004, 0.9054], ["H", "2i", 0.3022, 0.1119, 0.0626], ["H", "2i", 0.3178, 0.5605, 0.795], ["H", "2i", 0.3517, 0.8367, 0.901], ["H", "2i", 0.4391, 0.3529, 0.5354], ["H", "2i", 0.4497, 0.1059, 0.5715], ["O", "2i", 0.3069, 0.0857, 0.8123], ["N", "2i", 0.3117, 0.8882, 0.1321], ["N", "2i", 0.472, 0.1174, 0.6709], ["S", "2i", 0.4155, 0.126, 0.3396]], "relaxed_in": "r²SCAN+rVV10", "starting_structure": "a measured one from the Crystallography Open Database"}, "values": {"filled_shells": {"C 2p": {"electrons_per_atom": 2.8, "centre_eV": -4.84, "lower_mark_eV": -9.5, "upper_mark_eV": -1.1}, "H 1s": {"electrons_per_atom": 0.7, "centre_eV": -5.76, "lower_mark_eV": -9.7, "upper_mark_eV": -3.1}, "O 2p": {"electrons_per_atom": 4.6, "centre_eV": -3.33, "lower_mark_eV": -6.7, "upper_mark_eV": -0.9}, "N 2p": {"electrons_per_atom": 3.4, "centre_eV": -5.84, "lower_mark_eV": -10.3, "upper_mark_eV": -0.9}, "S 3p": {"electrons_per_atom": 4.4, "centre_eV": -1.25, "lower_mark_eV": -4.9, "upper_mark_eV": 0.0}}, "shares_within_0.3_eV_of_the_valence_band_top_percent": {"S 3p": 60, "C 2p": 23, "N 2p": 12, "H 1s": 2, "O 2p": 2, "the rest": 2}, "shares_within_0.3_eV_of_the_conduction_band_bottom_percent": {"C 2p": 67, "O 2p": 10, "S 3p": 9, "N 2p": 7, "H 1s": 2, "the rest": 5}, "shares_of_the_highest_filled_state_percent": {"S 3p": 73, "C 2p": 14, "N 2p": 9, "H 1s": 1, "O 2p": 1, "the rest": 2}, "shares_of_the_lowest_empty_state_percent": {"C 2p": 67, "O 2p": 10, "S 3p": 8, "N 2p": 7, "H 1s": 3, "the rest": 5}}, "ground_state": {"method": "r²SCAN+rVV10", "program": "our DFT code", "energy_above_hull_meV_per_atom": 190, "magnetic_order": "none"}, "notes_on_the_results": {"notes": ["What a shell has below the lowest energy that is counted, as in the 2s bands of N, O and F, is left out, so its count can be short. That limit may run through a band here, so the marks and centres of N 2p may depend on it.", "The remaining notes are on the crystal's structure and ground state.", "Its volume ends 8% smaller than in the measured structure from which it began. The calculation leaves out thermal and zero-point expansion."]}, "run_times": {"this_property": ["Our DFT code, r²SCAN+rVV10 single point with density of states (66 atoms, 48 k-points, 384-point k-mesh for the density of states): 5.0 min on 16 vCPUs (Intel Xeon)."]}}